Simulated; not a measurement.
{"formula": "Na3BeO3", "space_group": "P2_1/c", "property": "relaxed structure and formation energy", "method": {"name": "r²SCAN", "program": "dft", "known_error": "On oxides and halides in our tests, it missed measured formation enthalpies by 0.07 eV per atom and volumes by 1% on average. Its competing phases and elements may have used any of our builds. Put on one zero, their energies agreed within 0.13 meV per atom in nine of ten, but about one magnetic run in fifty ended in another state."}, "notes": ["A learned potential took the relaxation's first steps, and DFT finished it. No distortion of lower symmetry was looked for, except any that an order of spins or orbitals brings, so the crystal may be unstable against one.", "The hull is built from a list of measured and predicted phases of these elements, in the same method. Most of those were relaxed by a learned potential and then loosely by DFT, which in a few left the potential's cell as it was.", "A label such as Na1 counts that element's sites, in the structure's order.", "The formation energy is relative to bcc Na, hcp Be and O₂ molecules.", "Our list of phases has no other structure of this formula, so none was compared.", "Where the moments lie on non-metals, the gap in r²SCAN can be far narrower than a hybrid functional's.", "r²SCAN can choose the wrong magnetic order, or give one to a crystal that really has none."], "structure": {"cell": {"a": 6.525, "b": 5.435, "c": 9.026, "beta": 94.93}, "sites": [["Na", "4e", 0.0571, 0.1381, 0.1461], ["Na", "4e", 0.3388, 0.6903, 0.8022], ["Na", "4e", 0.3794, 0.2109, 0.9297], ["Be", "4e", 0.1438, 0.5792, 0.0513], ["O", "4e", 0.0857, 0.0608, 0.3901], ["O", "4e", 0.2597, 0.6556, 0.5378], ["O", "4e", 0.3384, 0.0332, 0.6553]], "relaxed_in": "r²SCAN", "before_relaxation": {"source": "a calculated one from the Alexandria database", "space_group": "P2_1/c", "cell": {"a": 6.589, "b": 5.55, "c": 9.171, "beta": 94.87}, "sites": [["Na", "4e", 0.0579, 0.1388, 0.1482], ["Na", "4e", 0.3414, 0.6905, 0.8025], ["Na", "4e", 0.377, 0.2093, 0.9309], ["Be", "4e", 0.1441, 0.5795, 0.0522], ["O", "4e", 0.0869, 0.0585, 0.3912], ["O", "4e", 0.2575, 0.657, 0.538], ["O", "4e", 0.3348, 0.0334, 0.657]]}}, "values": {"formation_energy_eV_per_atom": -1.767, "energy_above_hull_meV_per_atom": 57, "cohesive_energy_eV_per_atom": 3.99, "band_gap_eV": 1.01, "gap_is_direct": false, "least_direct_gap_eV": 1.02, "density_g_per_cm3": 2.62, "volume_Å3_per_atom": 11.39, "magnetic_order": "ferromagnetic", "kind_of_order_is_decided_in_this_method": true, "net_moment_μB_per_formula_unit": 1.0, "dimensions_of_bonding": 3, "is_polar": false, "nearest_neighbours_Å": {"Be–O": 1.63, "Na–O": 2.23}, "neighbours": {"Na1": "5 O at 2.23 to 2.56 Å [1 more O at 2.85 Å]", "Na2": "5 O at 2.27 to 2.40 Å", "Na3": "6 O at 2.29 to 2.70 Å", "Be": "4 O (2 at 1.63, 1 at 1.64 and 1 at 1.66 Å) [BeO₄ tetrahedron, angles 92 to 121°]", "O1": "2 Be at 1.63 and 1.66 Å (84° apart) and 4 Na at 2.23 to 2.49 Å", "O2 and O3": "1 Be at 1.63 to 1.64 Å and 6 Na at 2.27 to 2.70 Å"}, "shortest_distances_of_other_pairs_Å": {"Be–Be": 2.2, "Na–Be": 2.62, "Na–Na": 2.82}, "lowest_mixture_of_other_formulas": [{"formula": "Na2BeO2", "space_group": "P2_1/c", "share_of_atoms": 0.714, "formation_energy_eV_per_atom": -2.075, "structure_is_from": "the Materials Project"}, {"formula": "Na2O2", "space_group": "P-62m", "share_of_atoms": 0.286, "formation_energy_eV_per_atom": -1.196, "structure_is_from": "the Materials Project"}], "energy_above_that_mixture_meV_per_atom": 57}, "notes_on_the_results": {"notes": ["The lowest orders that were compared lie within 1 meV per magnetic atom of each other, so in this method the crystal would order only below about 10 K, if at all, unless other pairs of spins couple more strongly.", "Through its 5 O, Na1 shares edges with 5 Na and 2 Be, and corners with 11 Na (Na–O–Na 89 to 162°) and 3 Be. Through its 5 O, Na2 shares a face with 1 Na, edges with 5 Na and 2 Be, and corners with 10 Na (Na–O–Na 105 to 159°) and 2 Be. Through its 6 O, Na3 shares a face with 1 Na, edges with 7 Na and 2 Be, and corners with 11 Na (Na–O–Na 89 to 162°) and 3 Be. Through its 4 O, Be shares edges with 6 Na and 1 Be, and corners with 8 Na.", "The band gap is indirect, from a point near k = (0.18, 0.29, 0.03) to a point near k = (0.5, 0.44, 0). Both edges of the gap belong to the minority spin. The least direct gap within one spin lies at a point near k = (0.21, 0.38, −0.13). Here k is in the reciprocal axes of the conventional cell."]}, "run_times": {"relaxation_and_ground_state": ["The learned potential PET-MAD, first guess at the structure, which DFT may not use (28 atoms): 17 s on 4 vCPUs (AMD EPYC).", "r²SCAN single point, 13 runs (spin-polarised): from 7 s (56 atoms, 12 k-points, light settings) to 56 s (28 atoms, 128 k-points) on 16 vCPUs, summing to 4.6 min.", "r²SCAN single point, 6 runs (28 atoms, light settings): from 10 s (18 k-points) to 25 s (24 k-points, spin-polarised) on 4 vCPUs (Intel Xeon), summing to 2.1 min.", "r²SCAN relaxation (28 atoms, 60 k-points, spin-polarised, 8 steps): 33 s on 16 vCPUs (Intel Xeon).", "r²SCAN single point, 36 runs (spin-polarised, light settings): from 9 s to 27 s (both of those: 28 atoms, 18 k-points) on 16 vCPUs (Intel Xeon), summing to 11 min.", "r²SCAN single point, 8 runs (28 atoms, 18 k-points, spin-polarised, light settings): 34 to 53 s each on 4 vCPUs (Intel Xeon), summing to 6.0 min.", "r²SCAN single point with band energies, 3 runs (28 atoms, 128 k-points, spin-polarised): from 22 s (bands at 8 k-points) to 43 s (bands at 78 k-points) on 16 vCPUs (Intel Xeon), summing to 1.7 min.", "Together these used 5.2 vCPU-hours."]}}